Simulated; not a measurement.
{"formula": "Sr2YNbO6", "space_group": "Fm-3m", "property": "refractive index and optical absorption", "method": {"name": "r²SCAN by independent particles, moved to HSE06's gap, without excitons, local fields, phonons or spin–orbit coupling", "program": "dft", "known_error": "In our tests on 54 crystals with direct gaps over 1.2 eV, it missed the refractive index measured below the gap by 3% on average, while Abbe numbers were about a quarter too high, and absorption near the edge was often only half the measured."}, "notes": ["The onsets share the error of HSE06's gap. In our tests on 35 oxides of early transition metals to which it gave over 4 eV, HSE06's gap was always wider than the measured one, mostly an edge of absorption, by 1.0 eV on average.", "The remaining notes are on the crystal's structure and ground state.", "In a wide-gap oxide of Ti, V, Nb, Ta, Mo or W, the gap in r²SCAN is typically 0 to 15% below the measured edge of absorption, by our tests."], "values": {"refractive_index_at_long_wavelengths": 1.99, "electronic_permittivity": 3.98, "refractive_index_at_589_nm": 2.04, "abbe_number": 31, "onset_of_direct_absorption_at_1_per_μm_eV": 4.86, "onset_above_band_gap_eV": 0.33, "onset_of_direct_absorption_at_10_per_μm_eV": 5.07, "direct_absorption_at_589_nm_per_μm": 0, "efficiency_of_an_ideal_solar_cell_0.5_μm_thick_by_direct_absorption_percent": 0.0}, "structure": {"cell": {"a": 8.344}, "sites": [["Sr", "8c", 0.25, 0.25, 0.25], ["Y", "4a", 0, 0, 0], ["Nb", "4b", 0.5, 0.5, 0.5], ["O", "24e", 0.263, 0, 0]], "relaxed_in": "r²SCAN", "starting_structure": "a calculated one from the Materials Project"}, "ground_state": {"method": "r²SCAN", "program": "dft", "energy_above_hull_meV_per_atom": 69, "magnetic_order": "none"}, "notes_on_the_results": {"notes": ["Every transition is moved up by 0.97 eV, which makes the least direct gap 4.53 eV, as in HSE06. That is also its band gap.", "The transition across r²SCAN's least direct gap, at Γ, is forbidden or nearly so: its Kane energy 2|p|²/m is under 0.01 eV. The first transition at that point whose mean Kane energy is 1 eV or more lies 0.32 eV higher.", "Direct absorption that is under 1 per μm, but can still matter in a thick piece, begins at the least direct gap of 4.53 eV.", "Up to 12 eV, the mean ε₂, smoothed by 0.1 eV, has peaks of 6.6 at 6.3 eV, 5.2 at 8.6 eV, 4.8 at 9.8 eV and 5.1 at 11.2 eV.", "The remaining notes are on the crystal's structure and ground state.", "The crystal lies 69 meV per atom above another structure of this formula, a measured one (COD 2100265) in space group P2_1/c."]}, "run_times": {"this_property": ["HSE06 single point (10 atoms, 4×4×4 k-mesh): 6 s on 16 vCPUs (AMD EPYC).", "r²SCAN single point with independent-particle optics (10 atoms, 5×5×5 k-mesh, 92 bands, k·p interpolation between the k-points): 37 s on 4 vCPUs (Intel Xeon).", "r²SCAN single point with independent-particle optics (10 atoms, 5×5×5 k-mesh, 1 k-point for the optics, 39 empty bands): 10 s on 4 vCPUs (Intel Xeon).", "Together these used 4.7 vCPU-minutes."]}}